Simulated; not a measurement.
{"formula": "NiPtSn", "space_group": "P2_1/m", "property": "orbital make-up of the electronic states", "method": {"name": "r²SCAN, with Löwdin's projections of the states", "program": "our DFT code", "known_error": "In our tests on 61 crystals, our DFT code and VASP agreed within 0.05 eV on a centre and 1 point on a share nine times in ten, but another choice of orbitals often changes a share by 10 to 60% of itself, and typically moves a centre by 0.1 eV, or by 0.3 for an early metal's d and 0.7 for a metal's p."}, "notes": ["Our DFT code projects the states on free atoms' orbitals, made orthogonal by Löwdin's method, and our own script averages over energy, so counts and shares are approximate.", "A shell's centre is the mean energy of the middle 80% of its filled states, over all its element's atoms, and its marks are the means around their 10% and 90% points. Its count includes its share of the bonds, so a formally empty shell has one too.", "Energies are from the Fermi level, and states are counted down to −12 eV, or −17 for Sn 5s and Sn 5p. A shell may have gaps between its marks, so its centre is a mean and needn't be a level. Weight in a distant band can pull a mark far out, and the centre too.", "Densities of states are of both spins, and are converged to about 5%, except beside narrow peaks and in dips. Those at the Fermi level are averaged over about 0.1 eV, so beside a steep edge they take in its tail.", "The rest of the states lies in shells that aren't named, such as most elements' outer s, or in no orbital, as between the atoms. Most metals' empty p shells aren't projected on, so their neighbours' counts and shares take in part of that weight.", "These states are calculated without spin–orbit coupling, which would split Pt 5d and Sn 5p."], "caution": "The crystal's structure or ground state is in some doubt; see the notes after the results.", "values": {"filled_shells": {"Ni 3d": {"electrons_per_atom": 8.9, "centre_eV": -1.66, "lower_mark_eV": -3.5, "upper_mark_eV": -0.7}, "Pt 5d": {"electrons_per_atom": 9.1, "centre_eV": -3.48, "lower_mark_eV": -5.4, "upper_mark_eV": -1.4}, "Sn 5s": {"electrons_per_atom": 1.4, "centre_eV": -8.35, "lower_mark_eV": -10.5, "upper_mark_eV": -2.6}, "Sn 5p": {"electrons_per_atom": 2.7, "centre_eV": -4.34, "lower_mark_eV": -7.3, "upper_mark_eV": -1.2}}, "states_at_the_fermi_level_per_eV_per_atom": 0.53, "mean_states_per_eV_per_atom_in_ranges_from_the_fermi_level": {"−1.5 to 0 eV": 1.37, "−0.3 to 0 eV": 0.51, "0 to 0.3 eV": 0.45, "0 to 1.5 eV": 0.34}, "shares_at_the_fermi_level_percent": {"Ni 3d": 52, "Sn 5p": 19, "Pt 5d": 16, "Sn 5s": 5, "the rest": 8}, "states_at_the_fermi_level_per_eV_per_atom_of_its_element": {"Ni 3d": 0.84, "Pt 5d": 0.25, "Sn 5s": 0.081, "Sn 5p": 0.3}}, "structure": {"cell": {"a": 4.014, "b": 3.818, "c": 6.221, "beta": 100.83}, "sites": [["Ni", "2e", 0.2452, 0.25, 0.4935], ["Pt", "2e", 0.8333, 0.25, 0.8278], ["Sn", "2e", 0.6693, 0.25, 0.2251]], "relaxed_in": "r²SCAN", "starting_structure": "a calculated one from the Alexandria database"}, "ground_state": {"method": "r²SCAN", "program": "our DFT code", "energy_above_hull_meV_per_atom": 108, "magnetic_order": "ferromagnetic", "kind_of_order_is_decided_in_this_method": false}, "notes_on_the_results": {"notes": ["Within 1.5 eV of the Fermi level the density of states, per eV and atom and averaged over about 0.1 eV, is highest (2.39) at −1.20 eV. It stays above half of that from −2.58 to −0.83 eV, which reaches beyond those 1.5 eV. Within 1.5 eV of the Fermi level it is lowest (0.24) at +0.70 eV.", "The remaining notes are on the crystal's structure and ground state.", "The magnetic order is undecided, since a rougher run with opposed spins, which are slight within the atomic spheres, ended near or below parallel spins and wasn't followed up. DFT often gives a metal weak moments that the real one lacks, so this one's may not be real."]}, "run_times": {"this_property": ["Our DFT code, r²SCAN single point with density of states, 2 runs (6 atoms, 3,179-point k-mesh for the density of states, spin-polarised): 58 s (486 k-points) and 3.1 min (1,764 k-points) on 16 vCPUs (AMD EPYC)."]}}